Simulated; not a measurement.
{"formula": "SrY4Se5", "space_group": "C2/m", "property": "electric field gradients and quadrupole couplings", "method": {"name": "r²SCAN+rVV10", "program": "dft", "known_error": "In our tests on 74 crystals, 83 quadrupole couplings of various elements lay typically 10% from the measured ones, and within 25% four times in five, though small ones can be far off."}, "notes": ["The gradients are for atoms at rest. Vzz is the tensor's principal value of largest size. A coupling is the size of eQVzz/h, for the isotope's tabulated quadrupole moment Q (Stone, IAEA, INDC(NDS)-0833, 2021). A site's number counts its element's sites in the structure's order."], "caution": "Some of these results are doubtful; see the notes after them.", "structure": {"cell": {"a": 13.674, "b": 4.112, "c": 10.082, "beta": 119.39}, "sites": [["Sr", "2a", 0, 0, 0], ["Y", "4i", 0.1963, 0, 0.784], ["Y", "4i", 0.4053, 0, 0.5968], ["Se", "2c", 0, 0, 0.5], ["Se", "4i", 0.2005, 0, 0.3096], ["Se", "4i", 0.3898, 0, 0.1013]], "relaxed_in": "r²SCAN+rVV10", "starting_structure": "a calculated one from the Alexandria database"}, "values": {"sites": {"Sr": {"Vzz_1e21_V_per_m2": 0.83, "asymmetry": 0.2, "Vzz_axis": "along b", "isotope": "87Sr", "quadrupole_coupling_size_MHz": 6.1, "highest_NQR_line_MHz": 1.01}, "Y1": {"Vzz_1e21_V_per_m2": 0.71, "asymmetry": 0.3}, "Y2": {"Vzz_1e21_V_per_m2": -0.41, "asymmetry": 0.63}, "Se1": {"Vzz_1e21_V_per_m2": 0.75, "asymmetry": 0.98}, "Se2": {"Vzz_1e21_V_per_m2": -3.44, "asymmetry": 0.22}, "Se3": {"Vzz_1e21_V_per_m2": 3.98, "asymmetry": 0.13}}}, "ground_state": {"method": "r²SCAN+rVV10", "program": "dft", "energy_above_hull_meV_per_atom": 18, "magnetic_order": "none"}, "notes_on_the_results": {"notes": ["At Y1, Y2, Se1, Se2 and Se3, a coarser mesh of k-points may change the gradient by up to a quarter, or by 0.04 × 10²¹ V/m² where it is small.", "Where the asymmetry is near 1, Vzz's sign and axis say little."]}, "run_times": {"this_property": ["r²SCAN+rVV10 single point with electric field gradients, 2 runs (10 atoms): 33 s (800 k-points) and 38 s (1,701 k-points) on 16 vCPUs."]}}